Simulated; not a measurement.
{"formula": "UVC2", "space_group": "Pnma", "property": "plasma frequency and Fermi velocity", "method": {"name": "r²SCAN", "program": "The DFT code and BoltzTraP2 26.3.1", "known_error": "In our tests on 28 metals, its plasma frequencies missed the measured ones by 13% in the median and were mostly too high, most of all in the magnets Fe and FeSn, at 1.7 and 2.6 times the measured."}, "notes": ["BoltzTraP2 interpolated the bands from 198 irreducible k-points. The sums over the Fermi surface are at 300 K, without spin–orbit coupling. The plasma frequency is Drude's, unscreened. All electrons are taken to have one mean free path λ, which isn't calculated. Correlations that make electrons heavier are left out.", "In reality an actinide's 5f bands are much changed by spin–orbit coupling and by correlation, which are left out, so these figures are only a rough guide wherever those bands reach the Fermi level.", "The remaining notes are on the crystal's structure and ground state.", "In our tests against measurement, r²SCAN bound uranium's carbides too weakly, by 0.05 to 0.3 eV per atom, and most where they have least carbon.", "DFT can miss strong correlation in the 5f bands of uranium, so the real states at the Fermi level may be quite different."], "values": {"plasma_frequency_eV": 1.97, "rms_fermi_velocity_1e5_m_per_s": 1.49, "resistivity_times_mean_free_path_1e-16_ohm_m2": 20.4, "lowest_plasma_frequency_eV": 1.87, "highest_plasma_frequency_eV": 2.12, "resistivity_times_mean_free_path_along_best_axis_1e-16_ohm_m2": 18.6, "resistivity_times_mean_free_path_along_worst_axis_1e-16_ohm_m2": 22.4}, "structure": {"cell": {"a": 5.549, "b": 3.193, "c": 10.739}, "sites": [["U", "4c", 0.0788, 0.25, 0.1417], ["V", "4c", 0.4205, 0.25, 0.8999], ["C", "4c", 0.1665, 0.25, 0.7544], ["C", "4c", 0.2337, 0.25, 0.4906]], "relaxed_in": "r²SCAN", "starting_structure": "a calculated one from the Materials Project"}, "ground_state": {"method": "r²SCAN", "program": "dft", "energy_above_hull_meV_per_atom": 0, "magnetic_order": "none"}, "notes_on_the_results": {"notes": ["The plasma frequency is 2.12 eV along b, 1.90 along c and 1.87 along a, with a root mean square of 1.97. On their own k-mesh, these sums have 0.79 states per eV and atom at the Fermi level.", "The resistivity times λ is 18.6 × 10⁻¹⁶ Ω m² along b, 20.7 along a and 22.4 along c, with a harmonic mean of 20.4."]}, "run_times": {"this_property": ["r²SCAN single point with band energies, 3 runs (16 atoms, 240 k-points): from 18 s (bands at 78 k-points) to 30 s (bands at 320 k-points) on 16 vCPUs (AMD EPYC), summing to 73 s.", "BoltzTraP2, band interpolation and Boltzmann transport, 2 runs (16 atoms, 11 bands): 4 s (78 irreducible k-points) and 4 s (198 irreducible k-points) on 4 vCPUs (AMD EPYC).", "Together these used 20 vCPU-minutes."]}}